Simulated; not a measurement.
{"material": "amorphous Y₀.₇Hf₀.₃O₁.₆₅ on 4H-SiC", "family": "amorphous insulators on GaN and silicon carbide", "design": {"channel": "4H-SiC", "host": "Y", "guest": "Hf", "share": 0.3, "nitrogen": 0}, "what": "one cell of amorphous Y₀.₇Hf₀.₃O₁.₆₅", "formula": "Hf11Y26O61", "method": "Quenched from the melt with the learned potential PET-MAD, which also gave the vibrations, and relaxed with its cell in r²SCAN (our DFT code). The gap with vibrations is from one snapshot, so its difference from the gap at rest is noisy. A gap is at Γ. It passes over one filled level for every 20 anions, and up to as many empty ones that are spread over fewer than ten atoms. The optical permittivity is from r²SCAN in VASP.", "check_against_measurements": {"summary": "Barriers for holes were compared with 18 photoemission values from three groups, mostly of simple oxides on GaN. A change of insulator within one group's values was 0.63 eV off, against 1.03 eV for predicting no change, but among the metal oxides alone it was hardly better than predicting no change. Barriers for electrons failed the same check (1.6 eV off, no better than no change), and oxynitrides, the interface's own dipole and the other properties are unchecked.", "properties": {"barrier for holes": {"bar": "missed, with an error in a change of 0.63 eV, where 0.5 was allowed and predicting no change gives 1.03", "least_change_taken_as_resolved": "0.65 eV"}}, "failed": {"barrier for electrons": "an error in a change of 1.63 eV, against a bar of 0.50 and 1.60 for predicting no change"}}, "known_limit": "Against 12 measured cases on GaN and SiC, ten of this method's conduction edges were within about 0.8 eV, as often high as low. MgO's was about 3 eV too low, and that of an oxide of Al and Ti 1.5 eV too high. So a change in the barrier for electrons between insulators was no better than predicting none.", "caveats": ["By our own rule, a cell is partly crystallised if its cations' strongest Bragg peak is over half a perfect crystal's. Glassy ones have 0.15 to 0.4 of it, and some lie between.", "The hybrid's gaps of these glasses can miss those of real films by about 2 eV either way. Silica's is 9.9 eV against a measured 8.9 (Afanas'ev and Stesmans, 2000), and MgO's barriers on GaN are 2.3 eV for holes and 0.1 for electrons, against a measured 1.2 and 2.8 (Supardan and colleagues, 2019)."], "quench_ps": 13.8, "partly_crystallised": false, "density_g_cm3": 6.358, "optical_permittivity_zz": 3.93, "gap_ev": {"r2scan": 4.274, "hse06": 5.273, "dielectric_dependent_pbe0": 6.055, "dielectric_dependent_pbe0_with_vibrations": 5.955}, "cations": {"Hf": {"anions_around": 6.0, "median_bond_angstrom": 2.096}, "Y": {"anions_around": 6.654, "median_bond_angstrom": 2.305}}, "largest_force_left_ev_angstrom": 0.046, "structure_from_learned_potential": {"lattice_angstrom": [[11.112, 0.0, 0.0], [0.0, 11.112, 0.0], [0.0, 0.0, 11.112]], "sites_fractional": [["O", 0.2209, 0.0201, 0.1476], ["Hf", 0.2248, 0.2126, 0.5349], ["Y", 0.3677, 0.1422, 0.8025], ["Y", 0.7465, 0.7058, 0.7796], ["O", 0.6822, 0.1657, 0.8169], ["O", 0.8952, 0.3935, 0.4633], ["Y", 0.1451, 0.1435, 0.0058], ["Hf", 0.8567, 0.1258, 0.7638], ["Hf", 0.6208, 0.9715, 0.8308], ["Y", 0.5587, 0.8045, 0.52], ["O", 0.8649, 0.3066, 0.7252], ["O", 0.2379, 0.279, 0.1264], ["Y", 0.8668, 0.2091, 0.0745], ["Y", 0.6351, 0.3679, 0.8614], ["O", 0.5776, 0.7997, 0.8919], ["O", 0.215, 0.6044, 0.3778], ["O", 0.8919, 0.8032, 0.2195], ["O", 0.5119, 0.0361, 0.9753], ["Y", 0.6245, 0.6871, 0.0626], ["O", 0.1397, 0.884, 0.3524], ["Y", 0.5993, 0.1904, 0.605], ["Hf", 0.0356, 0.6757, 0.7068], ["O", 0.8077, 0.6999, 0.9716], ["O", 0.6526, 0.0545, 0.3292], ["O", 0.7519, 0.0159, 0.1075], ["Y", 0.821, 0.6287, 0.3758], ["O", 0.6995, 0.5709, 0.5276], ["O", 0.39, 0.8776, 0.4611], ["O", 0.8035, 0.967, 0.8592], ["Y", 0.8512, 0.919, 0.5584], ["O", 0.1531, 0.8097, 0.6276], ["O", 0.9683, 0.2289, 0.2483], ["Y", 0.0822, 0.4803, 0.4815], ["O", 0.3283, 0.7937, 0.2028], ["O", 0.4326, 0.7744, 0.6766], ["O", 0.3835, 0.2769, 0.5883], ["Y", 0.6159, 0.4034, 0.1976], ["O", 0.6031, 0.5722, 0.8454], ["O", 0.4689, 0.6461, 0.4287], ["O", 0.9726, 0.1798, 0.8926], ["Y", 0.8028, 0.199, 0.381], ["Y", 0.3743, 0.6022, 0.2571], ["O", 0.2408, 0.1048, 0.3861], ["O", 0.7773, 0.1086, 0.5865], ["O", 0.886, 0.5463, 0.7169], ["Hf", 0.1842, 0.6573, 0.969], ["O", 0.8897, 0.0115, 0.3769], ["O", 0.8983, 0.7833, 0.6878], ["Hf", 0.3105, 0.937, 0.3191], ["O", 0.6331, 0.3751, 0.6663], ["O", 0.6101, 0.8279, 0.1887], ["Y", 0.9214, 0.8685, 0.0144], ["O", 0.7171, 0.2349, 0.2003], ["O", 0.4201, 0.5477, 0.6551], ["O", 0.2358, 0.0812, 0.6595], ["O", 0.4924, 0.5362, 0.0968], ["O", 0.649, 0.3087, 0.4453], ["O", 0.4944, 0.2621, 0.1186], ["Y", 0.8831, 0.5411, 0.0717], ["O", 0.3182, 0.543, 0.8774], ["O", 0.5066, 0.0482, 0.709], ["O", 0.996, 0.3737, 0.0367], ["O", 0.1269, 0.3311, 0.6305], ["O", 0.4479, 0.414, 0.3183], ["Y", 0.3549, 0.3991, 0.0143], ["Y", 0.0233, 0.368, 0.8289], ["Y", 0.2981, 0.7002, 0.5433], ["Y", 0.0546, 0.044, 0.2731], ["O", 0.1919, 0.3342, 0.3863], ["Hf", 0.75, 0.9099, 0.2687], ["Y", 0.083, 0.7174, 0.2722], ["O", 0.0808, 0.8033, 0.851], ["Hf", 0.7979, 0.4336, 0.6054], ["O", 0.4354, 0.0473, 0.2286], ["Hf", 0.592, 0.1001, 0.1522], ["O", 0.2421, 0.0134, 0.891], ["Hf", 0.4477, 0.6664, 0.8132], ["O", 0.9775, 0.5414, 0.2525], ["O", 0.1714, 0.5667, 0.6364], ["Y", 0.5239, 0.4673, 0.5042], ["O", 0.6752, 0.8672, 0.672], ["O", 0.7294, 0.5702, 0.2015], ["O", 0.9918, 0.0409, 0.0845], ["O", 0.3315, 0.7609, 0.9326], ["O", 0.9814, 0.6536, 0.4848], ["O", 0.447, 0.3203, 0.8524], ["Y", 0.2936, 0.4219, 0.7239], ["O", 0.0683, 0.5652, 0.8642], ["O", 0.064, 0.7333, 0.0769], ["O", 0.2121, 0.2913, 0.8719], ["Y", 0.3556, 0.2364, 0.2719], ["Y", 0.359, 0.9215, 0.0434], ["Hf", 0.1388, 0.9442, 0.7395], ["O", 0.7506, 0.3946, 0.0187], ["O", 0.9886, 0.0203, 0.6833], ["O", 0.2248, 0.5404, 0.1114], ["O", 0.7384, 0.8098, 0.4261], ["Y", 0.0942, 0.3868, 0.2093]]}, "structure_after_r2scan": {"lattice_angstrom": [[11.355, 0.076, -0.216], [0.076, 10.987, 0.002], [-0.216, 0.002, 10.996]], "sites_fractional": [["O", 0.2284, 0.0079, 0.1385], ["Hf", 0.2223, 0.2141, 0.5292], ["Y", 0.3654, 0.1441, 0.7923], ["Y", 0.7477, 0.6803, 0.7612], ["O", 0.6867, 0.1704, 0.8165], ["O", 0.8859, 0.4215, 0.4564], ["Y", 0.148, 0.135, 0.004], ["Hf", 0.8561, 0.1163, 0.7681], ["Hf", 0.6203, 0.968, 0.838], ["Y", 0.5566, 0.8092, 0.5231], ["O", 0.8746, 0.2892, 0.7027], ["O", 0.241, 0.2712, 0.1259], ["Y", 0.8647, 0.2096, 0.0768], ["Y", 0.6215, 0.3732, 0.8736], ["O", 0.5426, 0.8142, 0.9102], ["O", 0.2154, 0.6084, 0.3707], ["O", 0.8902, 0.8055, 0.2109], ["O", 0.5189, 0.0493, 0.9777], ["Y", 0.6238, 0.6867, 0.0575], ["O", 0.1514, 0.8794, 0.3443], ["Y", 0.6064, 0.1898, 0.6185], ["Hf", 0.0395, 0.6758, 0.7035], ["O", 0.7998, 0.6968, 0.9636], ["O", 0.66, 0.057, 0.3328], ["O", 0.7558, 0.0308, 0.1114], ["Y", 0.8172, 0.621, 0.3887], ["O", 0.6992, 0.5831, 0.5547], ["O", 0.3912, 0.8818, 0.4565], ["O", 0.801, 0.9649, 0.8661], ["Y", 0.8563, 0.9117, 0.5541], ["O", 0.1515, 0.81, 0.6316], ["O", 0.972, 0.2293, 0.2489], ["Y", 0.0782, 0.4827, 0.4709], ["O", 0.3516, 0.793, 0.1946], ["O", 0.4276, 0.7779, 0.6736], ["O", 0.3771, 0.2716, 0.5943], ["Y", 0.6174, 0.4105, 0.2047], ["O", 0.5944, 0.5822, 0.855], ["O", 0.4701, 0.6488, 0.4332], ["O", 0.9704, 0.1798, 0.896], ["Y", 0.8037, 0.1943, 0.3832], ["Y", 0.3739, 0.6019, 0.2573], ["O", 0.2413, 0.1067, 0.3777], ["O", 0.7703, 0.0902, 0.5901], ["O", 0.8963, 0.5314, 0.7169], ["Hf", 0.1834, 0.652, 0.9697], ["O", 0.898, 0.0091, 0.3782], ["O", 0.8937, 0.7718, 0.6855], ["Hf", 0.3146, 0.9379, 0.3058], ["O", 0.6345, 0.381, 0.6809], ["O", 0.6129, 0.8456, 0.1715], ["Y", 0.9229, 0.8593, 0.007], ["O", 0.7187, 0.2421, 0.207], ["O", 0.4119, 0.5484, 0.6576], ["O", 0.2257, 0.0794, 0.6532], ["O", 0.4936, 0.5378, 0.0999], ["O", 0.67, 0.3182, 0.4672], ["O", 0.4962, 0.2699, 0.1228], ["Y", 0.8812, 0.5464, 0.0799], ["O", 0.322, 0.5435, 0.882], ["O", 0.5099, 0.047, 0.7113], ["O", 0.9914, 0.3825, 0.0305], ["O", 0.123, 0.333, 0.6204], ["O", 0.4566, 0.4136, 0.3291], ["Y", 0.3543, 0.3929, 0.0147], ["Y", 0.0201, 0.3648, 0.8226], ["Y", 0.2944, 0.7095, 0.5362], ["Y", 0.0572, 0.0418, 0.2724], ["O", 0.1958, 0.3402, 0.3819], ["Hf", 0.752, 0.9108, 0.2632], ["Y", 0.0678, 0.7168, 0.2798], ["O", 0.0746, 0.8032, 0.8545], ["Hf", 0.7942, 0.4223, 0.6042], ["O", 0.4402, 0.0556, 0.2328], ["Hf", 0.5917, 0.106, 0.1538], ["O", 0.251, 0.0145, 0.8866], ["Hf", 0.4387, 0.6733, 0.8155], ["O", 0.9806, 0.5322, 0.2613], ["O", 0.1699, 0.5725, 0.6227], ["Y", 0.5231, 0.4743, 0.5181], ["O", 0.6672, 0.8506, 0.6894], ["O", 0.7295, 0.5779, 0.2088], ["O", 0.9958, 0.0342, 0.0827], ["O", 0.3132, 0.7648, 0.9231], ["O", 0.985, 0.6724, 0.4725], ["O", 0.4414, 0.3185, 0.8516], ["Y", 0.282, 0.4292, 0.724], ["O", 0.0897, 0.5571, 0.8476], ["O", 0.0477, 0.7006, 0.0744], ["O", 0.2097, 0.29, 0.8694], ["Y", 0.3604, 0.2402, 0.2779], ["Y", 0.3782, 0.9154, 0.0334], ["Hf", 0.1403, 0.9445, 0.7437], ["O", 0.7466, 0.3992, 0.0251], ["O", 0.9857, 0.0122, 0.6903], ["O", 0.2317, 0.5314, 0.1106], ["O", 0.7349, 0.8101, 0.4235], ["Y", 0.1008, 0.3876, 0.1995]]}, "run_times": ["r²SCAN and HSE06 on the channel's crystal in our DFT code (8 atoms): 8 s on 16 vCPUs (Intel Xeon).", "melt, quench and vibrations of the glass with PET-MAD, 6 runs (98 atoms): 1,055 to 2,148 s each on 4 vCPUs (AMD EPYC, Intel Xeon).", "r²SCAN relaxation of the glass in our DFT code, 6 runs (98 atoms): 150 to 453 s each on 16 vCPUs (AMD EPYC, Intel Xeon).", "levels of the glass in our DFT code, once with HSE06 and twice with dielectric-dependent PBE0, 6 runs (98 atoms): 297 to 705 s each on 16 vCPUs (AMD EPYC, Intel Xeon).", "melt and quench of the insulator on the channel with PET-MAD, 10 runs (270 atoms): 966 to 1,802 s each on 16 vCPUs (AMD EPYC, Intel Xeon).", "r²SCAN relaxation of the stack in our DFT code, 10 runs (366 atoms): 234 to 799 s each on 16 vCPUs (AMD EPYC, Intel Xeon)."]}